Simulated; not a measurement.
{"formula": "Pd2RhSi", "space_group": "Fmmm", "property": "Bader charges", "method": {"name": "r²SCAN, with Bader's analysis of the density", "program": "our DFT code", "known_error": "In our tests on over 100 crystals, our DFT code's and VASP's mean charges of an element differed by 0.01 e in the median, and by about 0.3 e at most, in perchlorates, where our DFT code's match a calculation with all the electrons."}, "notes": ["Sites are numbered by element in the order of the structure's list, and are given only where an element's atoms differ by 0.05 e or more.", "A Bader charge is not an oxidation state: in a salt it's usually smaller, and in an alloy it also counts how the atoms share the space.", "Our own script averages the atoms' charges, and gives any maximum of the density on a bond between two like atoms of a non-metal or metalloid to those atoms.", "Electrons between the atoms, as in an electride, count as an atom's unless the density has a maximum there."], "structure": {"cell": {"a": 7.486, "b": 7.682, "c": 7.789}, "sites": [["Pd", "8f", 0.25, 0.25, 0.25], ["Pd", "8h", 0, 0.1818, 0], ["Rh", "8g", 0.3178, 0, 0], ["Si", "8i", 0, 0, 0.2543]], "relaxed_in": "r²SCAN", "starting_structure": "a calculated one from the Alexandria database"}, "values": {"mean_charges_e": {"Pd": -0.3, "Rh": -0.46, "Si": 1.05}, "charges_of_unlike_sites_e": {"Pd1": -0.24, "Pd2": -0.35}, "mean_basin_volumes_Å3": {"Pd": 15.2, "Rh": 15.5, "Si": 10.1}}, "ground_state": {"method": "r²SCAN", "program": "our DFT code", "energy_above_hull_meV_per_atom": 102, "magnetic_order": "none"}, "run_times": {"this_property": ["Our DFT code, r²SCAN single point with Bader charges (8 atoms, 9×9×9 k-mesh): 38 s on 4 vCPUs (Intel Xeon)."]}}